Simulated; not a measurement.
{"formula": "Ba2Ca2Bi2S", "space_group": "I4/mmm", "property": "electric field gradients and quadrupole couplings", "method": {"name": "r²SCAN+rVV10", "program": "dft", "known_error": "In our tests on 74 crystals, 83 quadrupole couplings of various elements lay typically 10% from the measured ones, and within 25% four times in five, though small ones can be far off."}, "notes": ["The gradients are for atoms at rest. Vzz is the tensor's principal value of largest size. A coupling is the size of eQVzz/h, for the isotope's tabulated quadrupole moment Q (Stone, IAEA, INDC(NDS)-0833, 2021, and for Bi arXiv:2503.19488). The gradients are calculated with harder PAW data than usual, which can change the gradients at elements other than Bi by about a tenth.", "Spin–orbit coupling is left out, which can move the gradients at and beside Bi. In our tests it moved some heavy elements' by next to nothing, and Bi's in Bi₂Se₃ by over half.", "The remaining notes are on the crystal's structure and ground state.", "The ground state's two gaps alone don't show whether spin–orbit coupling has inverted the bands.", "Without spin–orbit coupling, the gap in r²SCAN+rVV10 of a compound of Pb, Bi or Po can be far wider than the real one, as it is in PbTe and Bi₂Te₃.", "With spin–orbit coupling a gap in r²SCAN+rVV10 is usually too narrow, unless the bands are inverted, so it needn't be nearer the real one than the gap without."], "structure": {"cell": {"a": 5.262, "c": 18.177}, "sites": [["Ba", "4e", 0, 0, 0.173], ["Ca", "4c", 0, 0.5, 0], ["Bi", "4e", 0, 0, 0.373], ["S", "2a", 0, 0, 0]], "relaxed_in": "r²SCAN+rVV10", "starting_structure": "a calculated one from the Alexandria database"}, "values": {"sites": {"Ba": {"Vzz_1e21_V_per_m2": -6.82, "asymmetry": 0.0, "isotope": "137Ba", "quadrupole_coupling_size_MHz": 38.9, "highest_NQR_line_MHz": 19.4}, "Ca": {"Vzz_1e21_V_per_m2": -4.96, "asymmetry": 0.11, "isotope": "43Ca", "quadrupole_coupling_size_MHz": 4.89, "highest_NQR_line_MHz": 1.05}, "Bi": {"Vzz_1e21_V_per_m2": -7.46, "asymmetry": 0.0, "Vzz_axis": "along c (towards a neighbouring Ba)", "isotope": "209Bi", "quadrupole_coupling_size_MHz": 76.1, "highest_NQR_line_MHz": 12.7}, "S": {"Vzz_1e21_V_per_m2": 1.65, "asymmetry": 0.0, "isotope": "33S", "quadrupole_coupling_size_MHz": 2.77, "highest_NQR_line_MHz": 1.39}}}, "ground_state": {"method": "r²SCAN+rVV10", "program": "dft", "energy_above_hull_meV_per_atom": 0, "magnetic_order": "none"}, "notes_on_the_results": {"notes": ["By Löwdin's projections, Bi's p orbital along the axis of Vzz holds 1.40 electrons, and the two across it 1.36 each on average. These counts move charge from anions to cations, so they compare only between sites with like neighbours, and to about 0.03 electron. In our tests an imbalance of under 0.2 electron followed the gradient poorly."]}, "run_times": {"this_property": ["r²SCAN+rVV10 single point with electric field gradients (7 atoms, 147 k-points, 800 eV cutoff): 37 s on 4 vCPUs (AMD EPYC).", "r²SCAN+rVV10 single point (7 atoms, 147 k-points): 12 s on 4 vCPUs (AMD EPYC).", "Together these used 3.3 vCPU-minutes."]}}